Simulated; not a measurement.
{"formula": "Y3Zr4", "space_group": "P6_3/m", "property": "orbital make-up of the electronic states", "method": {"name": "r²SCAN, with Löwdin's projections of the states", "program": "our DFT code", "known_error": "In our tests on 61 crystals, our DFT code and VASP agreed within 0.05 eV on a centre and 1 point on a share nine times in ten, but another choice of orbitals often changes a share by 10 to 60% of itself, and typically moves a centre by 0.1 eV, or by 0.3 for an early metal's d and 0.7 for a metal's p."}, "notes": ["Our DFT code projects the states on free atoms' orbitals, made orthogonal by Löwdin's method, and our own script averages over energy, so counts and shares are approximate.", "A shell's centre is the mean energy of the middle 80% of its filled states, over all its element's atoms, and its marks are the means around their 10% and 90% points. Its count includes its share of the bonds, so a formally empty shell has one too.", "Energies are from the Fermi level, and states are counted down to −17 eV. A shell may have gaps between its marks, so its centre is a mean and needn't be a level. Weight in a distant band can pull a mark far out, and the centre too.", "Densities of states are of both spins, and are converged to about 5%, except beside narrow peaks and in dips. Those at the Fermi level are averaged over about 0.1 eV, so beside a steep edge they take in its tail.", "The rest of the states lies in shells that aren't named, such as most elements' outer s, or in no orbital, as between the atoms. Most metals' empty p shells aren't projected on, so their neighbours' counts and shares take in part of that weight.", "The d shell of Y is wide enough to take in part of the neighbours' states, so its weight in the filled states and at the Fermi level can be too high."], "values": {"filled_shells": {"Y 4d": {"electrons_per_atom": 2.1, "centre_eV": -1.06, "lower_mark_eV": -2.3, "upper_mark_eV": -0.2}, "Zr 4d": {"electrons_per_atom": 3.0, "centre_eV": -1.16, "lower_mark_eV": -2.3, "upper_mark_eV": -0.2}}, "states_at_the_fermi_level_per_eV_per_atom": 1.42, "mean_states_per_eV_per_atom_in_ranges_from_the_fermi_level": {"−1.5 to 0 eV": 1.33, "−0.3 to 0 eV": 1.39, "0 to 0.3 eV": 1.0, "0 to 1.5 eV": 1.26}, "shares_at_the_fermi_level_percent": {"Zr 4d": 49, "Y 4d": 39, "the rest": 12}, "states_at_the_fermi_level_per_eV_per_atom_of_its_element": {"Y 4d": 1.29, "Zr 4d": 1.22}}, "structure": {"cell": {"a": 9.079, "c": 5.291}, "sites": [["Y", "6h", 0.0584, 0.2571, 0.25], ["Zr", "2c", "1/3", "2/3", 0.25], ["Zr", "6h", 0.499, 0.3921, 0.25]], "relaxed_in": "r²SCAN", "starting_structure": "a calculated one from the Open Quantum Materials Database"}, "ground_state": {"method": "r²SCAN", "program": "our DFT code", "energy_above_hull_meV_per_atom": 95, "magnetic_order": "none"}, "notes_on_the_results": {"notes": ["Within 1.5 eV of the Fermi level the density of states, per eV and atom and averaged over about 0.1 eV, is highest (1.93) at +1.45 eV. Within 1.5 eV of the Fermi level it is lowest (0.88) at +0.25 eV."]}, "run_times": {"this_property": ["Our DFT code, r²SCAN single point with density of states (14 atoms, 175 k-points, 1,053-point k-mesh for the density of states): 25 s on 16 vCPUs (AMD EPYC)."]}}